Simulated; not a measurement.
{"property": "hyperfine couplings of a paramagnetic defect, as ESR and ENDOR would see them", "host": "wurtzite GaN", "formula": "GaN", "defect": "Ge on a site of Ga next to a vacancy of Ga", "symbol": "Ge_Ga–v_Ga", "charge": -1, "spin_S": "1/2", "method": "Every coupling is calculated by DFT, and not measured, in the plane-wave PAW program VASP 6.6.1 (a patched build), with the tensors as in Szász, Hornos, Marsman and Gali (Phys. Rev. B 88, 075202). Each is under its method's name: the screened hybrid HSE06; DD-PBE0, an unscreened hybrid with a share of 1/ε∞ = 0.184 of exact exchange (with ε∞ from r²SCAN in our DFT code); the meta-GGA r²SCAN; or the GGA PBEsol. With less exact exchange a trapped carrier tends to spread further. The cell has 156 sites, on r²SCAN's lattice from our DFT code, with the Γ point alone, a cutoff of 405 eV and the PAW files Ga_d_GW, Ge_d_GW and N. The starting structure and the spin came from an earlier search over sites, shapes and spins, in r²SCAN and HSE06 in our DFT code. HSE06 relaxed it at that spin, aiming at forces under 0.05 eV/Å. Each method was then made self-consistent at that one structure and spin, from HSE06's orbitals. To show the one k-point's error, which is probably smaller in the hybrids, PBEsol was also run on a 2×2×2 Monkhorst–Pack mesh. The contact term includes VASP's perturbative term for the core's polarisation at N, which VASP finds with a GGA's potential in every method. It leaves out the frozen core's polarisation at Ga and Ge. The calculation is scalar-relativistic, with no spin–orbit coupling, and so has no g shift and no orbital term. It has no vibrations either. Nuclear spins, moments and abundances are from EasySpin's table, after Stone (IAEA INDC(NDS)-0658 and 0650).", "lab_check": "For nuclei other than transition-metal guests' own, the method passed its check against 73 measured couplings of 45 centres: HSE06's median error in a coupling's size was 7%, with 65 within 30%. DD-PBE0's was 7%, r²SCAN's 10% and PBEsol's 19%. HSE06's median error in 16 measured quadrupole couplings' sizes was 8%, and 58 of 71 centres had the point group of their source's model. Signs weren't checked, and many of the measured values were read from abstracts or from others' tables. Another 8 measured centres have no finished calculation.", "known_error": "In tests in HSE06 on a few centres, the largest coupling of the atom with the most spin changed by up to 7% in a cell twice as large (5 centres, in SiC, AlN, Si₃N₄ and HfO₂), by up to 3% with a higher cutoff and finer grids (9 centres), and by under 1% when relaxed further (10). In the first two of those tests, weaker couplings changed by up to 11% and 6%. All of those were at the Γ point. For five more centres in smaller cells of InGaZnO₄, In₂O₃ and ZnO, three of them at a mean-value point, the higher cutoff and finer grids changed none by over 4%. In narrower gaps the spin reaches further, and the errors are larger: for Se⁺ in Si, in PBEsol, 512 sites on a mesh changed the nearest Si's coupling by about 20%, and a weaker one by over a factor of two. Each PAW file was tested on a few small radicals or free ions, against all-electron X2C in PySCF in the same functional, with the coupling's operator by our own code. Each isotope below has VASP's error in a for the worst test with s-like spin, and for the worst with pure p or d spin, whose a comes from polarisation alone, where there was such a test. Those errors are percentages of the all-electron HSE06 value, and a positive one lies on the side away from zero. With p or d spin, much of r²SCAN's and PBEsol's difference from HSE06 in a is this error in the core's treatment, so b and the atoms' spins compare the functionals more fairly. The field gradients weren't tested in that way. Quadrupole couplings of B, Zn, Ga, Ge and In may be somewhat off. Searching 61 defects again, with three times the random moves, found a lower state at 7 of their 183 stable charges (4%).", "definitions": "Couplings are for H = S·A·I, with the state's whole spin S, and include the sign of the isotope's magnetic moment. The isotropic part a is the contact term. The axial part b is half of the dipolar principal value of largest size, so an axial tensor has a + 2b along its axis and a − b across it. At g = 2, 28.0 MHz splits a line by 1 mT. Vzz is the electric field gradient's principal value of largest size, and η is |Vxx − Vyy|/|Vzz|. In the methods other than HSE06, b and Vzz are from the principal values whose axes lie nearest to HSE06's. An atom's spin is the net spin, in electrons, of all the space that is nearer to it than to any other atom, so a vacancy's is shared among its neighbours. The parts by angular momentum are those within its PAW sphere, which misses much of a diffuse orbital and can take in some of a neighbour's. Places are in Å from the defect's middle. They and the axes are in the Cartesian frame of the primitive cell below. A small v is a vacancy.", "structure_in_HSE06": {"in_words": "One Ge lies on a 4-fold site of Ga, with 4 N at 1.79 to 1.91 Å. A 4-fold site of Ga is empty, 3.15 Å from the Ge.", "atoms_as_element_x_y_z_spin": ["Ge 0.80 0.46 -1.27 0.00", "N 0.97 0.56 0.51 0.00", "N -0.73 -0.42 -1.94 0.00", "N 2.34 -0.44 -1.96 0.00", "N 0.79 2.24 -1.96 0.00", "N -0.79 -2.44 0.62 0.02", "N -2.51 0.53 0.62 0.02", "N -0.80 -0.46 3.50 0.85"]}, "spin_on_all_atoms_by_element": {"HSE06": {"Ga": -0.02, "Ge": 0.0, "N": 1.02}, "DD-PBE0": {"Ga": -0.01, "Ge": 0.0, "N": 1.01}, "r²SCAN": {"Ga": -0.02, "Ge": 0.0, "N": 1.02}, "PBEsol": {"Ga": 0.0, "Ge": 0.0, "N": 1.0}, "PBEsol on the mesh": {"Ga": 0.01, "Ge": 0.0, "N": 0.99}}, "isotopes": {"⁷³Ge": {"I": "9/2", "γ/2π_MHz/T": -1.49, "Q_barn": -0.19, "natural_abundance_percent": 7.73, "tests_on_radicals": {"with s-like spin": {"all_electron_a_in_HSE06_MHz": -209, "VASP's_error_percent": {"HSE06": -3, "r²SCAN": -4, "PBEsol": 0}}, "with pure p spin": {"all_electron_a_in_HSE06_MHz": -60.2, "VASP's_error_percent": {"HSE06": -12, "r²SCAN": -18, "PBEsol": 1}}, "VASP's_error_in_b_in_HSE06_percent": -1}}, "¹⁴N": {"I": "1", "γ/2π_MHz/T": 3.078, "Q_barn": 0.02044, "natural_abundance_percent": 99.632, "tests_on_radicals": {"with s-like spin": {"all_electron_a_in_HSE06_MHz": 127, "VASP's_error_percent": {"HSE06": 2, "r²SCAN": 13, "PBEsol": 5}}, "with pure p spin": {"all_electron_a_in_HSE06_MHz": 26.2, "VASP's_error_percent": {"HSE06": 6, "r²SCAN": 67, "PBEsol": 22}}, "VASP's_error_in_b_in_HSE06_percent": 3}}, "⁶⁹Ga": {"I": "3/2", "γ/2π_MHz/T": 10.248, "Q_barn": 0.171, "natural_abundance_percent": 60.108, "tests_on_radicals": {"with s-like spin": {"all_electron_a_in_HSE06_MHz": 1783, "VASP's_error_percent": {"HSE06": -1, "r²SCAN": -3, "PBEsol": 0}}, "with pure p spin": {"all_electron_a_in_HSE06_MHz": -310, "VASP's_error_percent": {"HSE06": 22, "r²SCAN": 31, "PBEsol": 5}}, "VASP's_error_in_b_in_HSE06_percent": -2}}}, "about_the_shells": "No symmetry was imposed on the runs. The approximate point group has those of the crystal's operations that keep the nearby atoms within 0.07 Å (0.2 Å in a flexible network, if its bonds match), and the main spins and their couplings within 15%, in HSE06 or on a mesh if one was run. Spins and tensors are averaged over it, since the supercell and its k-point often have less symmetry than the defect. Where they split like nuclei by more than that, the group found is too low. A shell is the nuclei of one element that lie about as far from the defect's middle and whose principal values match within about 5% of the largest, by symmetry or by chance. Its values are their mean, and its place, neighbours and axis are those of one of them. Only the defect's own atoms, those with the most spin and the most strongly coupled are given, and none that lies nearly as close to the defect's image in the next cell. The values are for one frozen structure, whose spin can be gathered on fewer atoms than ESR finds. A real centre that hops or tunnels between like distortions shows their average, and one on another of the host's sites may differ.", "approximate_point_group": "Cs", "shells": [{"nucleus": "⁷³Ge", "count": 1, "role": "the defect's own", "place_Å": "0.80 0.46 -1.27", "from_the_nearest_atom_with_the_most_spin_Å": 5.12, "neighbours": "4 N at 1.79 to 1.91 Å", "spin_on_each_atom": {"HSE06": 0.0, "DD-PBE0": 0.0, "r²SCAN": 0.0, "PBEsol": 0.0, "PBEsol on the mesh": 0.0}, "isotropic_a_MHz": {"HSE06": 0.13, "DD-PBE0": 0.14, "r²SCAN": 0.14, "PBEsol": 0.15, "PBEsol on the mesh": 0.19}, "axial_b_MHz": {"HSE06": -0.03, "DD-PBE0": -0.03, "r²SCAN": -0.04, "PBEsol": -0.04, "PBEsol on the mesh": -0.03}, "principal_values_in_HSE06_MHz": [0.17, 0.15, 0.06], "quadrupole_coupling_eQVzz/h_MHz": {"HSE06": 38.9, "DD-PBE0": 38.2, "r²SCAN": 36.9, "PBEsol": 35.9, "PBEsol on the mesh": 35.8}, "η_in_HSE06": 0.28}, {"nucleus": "¹⁴N", "count": 1, "role": "the one with the most spin in HSE06", "place_Å": "-0.80 -0.46 3.50", "neighbours": "3 Ga at 1.92 Å", "spin_on_each_atom": {"HSE06": 0.846, "DD-PBE0": 0.814, "r²SCAN": 0.781, "PBEsol": 0.602, "PBEsol on the mesh": 0.607}, "spin_in_its_sphere_in_HSE06": {"s": 0.024, "p": 0.542}, "isotropic_a_MHz": {"HSE06": 37.6, "DD-PBE0": 34.4, "r²SCAN": 60.3, "PBEsol": 23.6, "PBEsol on the mesh": 23.7}, "core's_part_of_a_in_HSE06_MHz": -39.4, "axial_b_MHz": {"HSE06": 38.7, "DD-PBE0": 37.6, "r²SCAN": 36.5, "PBEsol": 27.5, "PBEsol on the mesh": 27.7}, "principal_values_in_HSE06_MHz": [115, -1.08, -1.08], "axis_of_b_in_HSE06": "0.01 0.00 1.00", "quadrupole_coupling_eQVzz/h_MHz": {"HSE06": 4.12, "DD-PBE0": 3.88, "r²SCAN": 3.55, "PBEsol": 2.03, "PBEsol on the mesh": 2.05}, "η_in_HSE06": 0.01}, {"nucleus": "⁶⁹Ga", "count": 1, "place_Å": "0.84 0.48 3.85", "from_the_nearest_atom_with_the_most_spin_Å": 1.92, "neighbours": "4 N at 1.92 to 1.97 Å", "spin_on_each_atom": {"HSE06": -0.004, "DD-PBE0": -0.004, "r²SCAN": -0.006, "PBEsol": 0.0, "PBEsol on the mesh": 0.0}, "spin_in_its_sphere_in_HSE06": {"s": -0.006, "p": -0.011, "d": 0.009}, "isotropic_a_MHz": {"HSE06": -98.1, "DD-PBE0": -92.8, "r²SCAN": -97.4, "PBEsol": -71.9, "PBEsol on the mesh": -72.1}, "axial_b_MHz": {"HSE06": 1.06, "DD-PBE0": 0.96, "r²SCAN": 1.09, "PBEsol": 1.11, "PBEsol on the mesh": 1.09}, "principal_values_in_HSE06_MHz": [-99.3, -99.1, -96.0], "axis_of_b_in_HSE06": "-0.49 -0.28 0.82", "quadrupole_coupling_eQVzz/h_MHz": {"HSE06": 14.1, "DD-PBE0": 14.0, "r²SCAN": 13.7, "PBEsol": 13.0, "PBEsol on the mesh": 13.0}, "η_in_HSE06": 0.04}, {"nucleus": "⁶⁹Ga", "count": 2, "place_Å": "-0.80 -2.36 3.84", "from_the_nearest_atom_with_the_most_spin_Å": 1.92, "neighbours": "4 N at 1.92 to 1.98 Å", "spin_on_each_atom": {"HSE06": -0.006, "DD-PBE0": -0.005, "r²SCAN": -0.007, "PBEsol": -0.003, "PBEsol on the mesh": -0.003}, "spin_in_its_sphere_in_HSE06": {"s": -0.006, "p": -0.012, "d": 0.008}, "isotropic_a_MHz": {"HSE06": -96.7, "DD-PBE0": -91.5, "r²SCAN": -95.4, "PBEsol": -71.4, "PBEsol on the mesh": -71.0}, "axial_b_MHz": {"HSE06": 0.96, "DD-PBE0": 0.84, "r²SCAN": 1.02, "PBEsol": 1.1, "PBEsol on the mesh": 1.05}, "principal_values_in_HSE06_MHz": [-98.2, -97.2, -94.8], "axis_of_b_in_HSE06": "0.02 0.47 0.88", "quadrupole_coupling_eQVzz/h_MHz": {"HSE06": 16.7, "DD-PBE0": 16.5, "r²SCAN": 16.3, "PBEsol": 15.6, "PBEsol on the mesh": 15.7}, "η_in_HSE06": 0.14}, {"nucleus": "¹⁴N", "count": 1, "place_Å": "0.80 0.46 5.82", "from_the_nearest_atom_with_the_most_spin_Å": 2.97, "neighbours": "4 Ga at 1.94 to 1.97 Å", "spin_on_each_atom": {"HSE06": 0.037, "DD-PBE0": 0.039, "r²SCAN": 0.041, "PBEsol": 0.042, "PBEsol on the mesh": 0.039}, "spin_in_its_sphere_in_HSE06": {"s": 0.002, "p": 0.027}, "isotropic_a_MHz": {"HSE06": 4.86, "DD-PBE0": 4.45, "r²SCAN": 5.12, "PBEsol": 3.22, "PBEsol on the mesh": 3.85}, "core's_part_of_a_in_HSE06_MHz": -2.03, "axial_b_MHz": {"HSE06": 2.16, "DD-PBE0": 2.26, "r²SCAN": 2.35, "PBEsol": 2.26, "PBEsol on the mesh": 2.08}, "principal_values_in_HSE06_MHz": [9.19, 2.72, 2.68], "axis_of_b_in_HSE06": "0.46 0.27 0.85", "quadrupole_coupling_eQVzz/h_MHz": {"HSE06": 0.13, "DD-PBE0": 0.13, "r²SCAN": 0.12, "PBEsol": 0.09, "PBEsol on the mesh": 0.1}, "η_in_HSE06": 0.46}, {"nucleus": "¹⁴N", "count": 2, "place_Å": "-0.81 -2.31 5.82", "from_the_nearest_atom_with_the_most_spin_Å": 2.97, "neighbours": "4 Ga at 1.94 to 1.98 Å", "spin_on_each_atom": {"HSE06": 0.035, "DD-PBE0": 0.037, "r²SCAN": 0.038, "PBEsol": 0.037, "PBEsol on the mesh": 0.036}, "spin_in_its_sphere_in_HSE06": {"s": 0.002, "p": 0.026}, "isotropic_a_MHz": {"HSE06": 4.78, "DD-PBE0": 4.39, "r²SCAN": 4.97, "PBEsol": 3.18, "PBEsol on the mesh": 3.78}, "core's_part_of_a_in_HSE06_MHz": -1.92, "axial_b_MHz": {"HSE06": 2.07, "DD-PBE0": 2.14, "r²SCAN": 2.19, "PBEsol": 2.0, "PBEsol on the mesh": 1.94}, "principal_values_in_HSE06_MHz": [8.92, 2.73, 2.7], "axis_of_b_in_HSE06": "0.00 -0.51 0.86", "quadrupole_coupling_eQVzz/h_MHz": {"HSE06": -0.07, "DD-PBE0": -0.07, "r²SCAN": -0.06, "PBEsol": 0.01, "PBEsol on the mesh": 0.01}}, {"nucleus": "⁶⁹Ga", "count": 1, "place_Å": "-0.81 -0.46 6.44", "from_the_nearest_atom_with_the_most_spin_Å": 2.94, "neighbours": "4 N at 1.95 to 1.96 Å", "spin_on_each_atom": {"HSE06": -0.002, "DD-PBE0": -0.002, "r²SCAN": -0.003, "PBEsol": -0.001, "PBEsol on the mesh": -0.001}, "spin_in_its_sphere_in_HSE06": {"s": -0.001, "p": -0.003}, "isotropic_a_MHz": {"HSE06": -7.23, "DD-PBE0": -6.36, "r²SCAN": -7.05, "PBEsol": -5.91, "PBEsol on the mesh": -6.92}, "axial_b_MHz": {"HSE06": 0.31, "DD-PBE0": 0.31, "r²SCAN": 0.2, "PBEsol": 0.35, "PBEsol on the mesh": 0.41}, "principal_values_in_HSE06_MHz": [-7.55, -7.53, -6.6], "axis_of_b_in_HSE06": "0.05 0.03 1.00", "quadrupole_coupling_eQVzz/h_MHz": {"HSE06": 4.19, "DD-PBE0": 4.2, "r²SCAN": 4.38, "PBEsol": 4.55, "PBEsol on the mesh": 4.64}, "η_in_HSE06": 0.13}, {"nucleus": "¹⁴N", "count": 2, "place_Å": "-0.79 -2.44 0.62", "from_the_nearest_atom_with_the_most_spin_Å": 3.49, "neighbours": "3 Ga at 1.85 to 1.86 Å", "spin_on_each_atom": {"HSE06": 0.025, "DD-PBE0": 0.034, "r²SCAN": 0.05, "PBEsol": 0.104, "PBEsol on the mesh": 0.105}, "spin_in_its_sphere_in_HSE06": {"s": 0.001, "p": 0.018}, "isotropic_a_MHz": {"HSE06": 2.88, "DD-PBE0": 3.21, "r²SCAN": 5.17, "PBEsol": 5.88, "PBEsol on the mesh": 6.25}, "core's_part_of_a_in_HSE06_MHz": -1.3, "axial_b_MHz": {"HSE06": 1.38, "DD-PBE0": 1.79, "r²SCAN": 2.51, "PBEsol": 4.76, "PBEsol on the mesh": 4.75}, "principal_values_in_HSE06_MHz": [5.65, 1.51, 1.49], "axis_of_b_in_HSE06": "0.02 0.82 0.57", "quadrupole_coupling_eQVzz/h_MHz": {"HSE06": -2.27, "DD-PBE0": -2.21, "r²SCAN": -2.06, "PBEsol": -1.63, "PBEsol on the mesh": -1.61}, "η_in_HSE06": 0.11}], "agreement_between_methods": {"about": "Each is against HSE06. The overlap is 1 − Σ|s − s′|/Σ(|s| + |s′|) over all atoms, and is 1 where their spins are the same. The counts and the mean are over the shells above that have a principal value of 5 MHz or more in HSE06, and the mean is of the changes' sizes, in the principal value whose axis lies nearest to that of HSE06's largest.", "DD-PBE0": {"overlap_of_the_atoms'_spins": 0.97, "shells_with_the_same_sign_of_a": "7 of 7", "same_strongest_shell": true, "mean_change_in_the_largest_principal_value_percent": 8}, "r²SCAN": {"overlap_of_the_atoms'_spins": 0.93, "shells_with_the_same_sign_of_a": "7 of 7", "same_strongest_shell": true, "mean_change_in_the_largest_principal_value_percent": 16}, "PBEsol": {"overlap_of_the_atoms'_spins": 0.76, "shells_with_the_same_sign_of_a": "7 of 7", "same_strongest_shell": true, "mean_change_in_the_largest_principal_value_percent": 45}}, "host_crystal": {"space_group": "P6_3mc", "primitive_cell_Å": ["3.1839 0.0000 0.0000", "-1.5920 2.7574 0.0000", "0.0000 0.0000 5.1846"], "supercell_matrix": [[3, -1, 1], [-2, -3, 2], [1, -2, -2]], "nearest_image_Å": 12.6}, "run_times": ["a rough start in PBEsol or PBEsol+U, an HSE06 relaxation, and the couplings in HSE06 and then in the three other methods, and in PBEsol on a mesh, in VASP (155 atoms): 6,122 s on 32 vCPUs (AMD EPYC)."]}